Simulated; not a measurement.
{"formula": "Ta3W2Mo", "space_group": "P4/mmm", "property": "electric field gradients and quadrupole couplings", "method": {"name": "r²SCAN", "program": "dft", "known_error": "In our tests on 74 crystals, 83 quadrupole couplings of various elements lay typically 10% from the measured ones, and within 25% four times in five, though small ones can be far off."}, "notes": ["The gradients are for atoms at rest. Vzz is the tensor's principal value of largest size. A coupling is the size of eQVzz/h, for the isotope's tabulated quadrupole moment Q (Stone, IAEA, INDC(NDS)-0833, 2021). A site's number counts its element's sites in the structure's order.", "Spin–orbit coupling is left out, which can move the gradients at and beside Ta and W. In our tests it moved some heavy elements' by next to nothing, and Bi's in Bi₂Se₃ by over half.", "We haven't compared a gradient at W with measurement, so the known error doesn't cover it."], "caution": "Some of these results are doubtful; see the notes after them.", "values": {"sites": {"Ta1": {"Vzz_1e21_V_per_m2": null}, "Ta2": {"Vzz_1e21_V_per_m2": null}, "W": {"Vzz_1e21_V_per_m2": 0.42, "asymmetry": 0.0}, "Mo": {"Vzz_1e21_V_per_m2": -0.51, "asymmetry": 0.0, "Vzz_axis": "along c", "isotope": "95Mo", "quadrupole_coupling_size_MHz": 0.273, "highest_NQR_line_MHz": 0.082}}}, "structure": {"cell": {"a": 3.223, "c": 9.67}, "sites": [["Ta", "1a", 0, 0, 0], ["Ta", "2g", 0, 0, 0.3344], ["W", "2h", 0.5, 0.5, 0.1667], ["Mo", "1d", 0.5, 0.5, 0.5]], "relaxed_in": "r²SCAN", "starting_structure": "a calculated one from the Alexandria database"}, "ground_state": {"method": "r²SCAN", "program": "dft", "energy_above_hull_meV_per_atom": 9, "magnetic_order": "none"}, "notes_on_the_results": {"notes": ["In 10²¹ V/m², Vzz comes out as +0.32 (asymmetry 0.00) at Ta1 and +0.07 (asymmetry 0.00) at Ta2. That isn't given as a value, since it changes much with the k-points.", "At Mo, a coarser mesh of k-points changes the gradient by 13%.", "By Löwdin's projections, Mo's d orbitals hold 5.42 electrons, and dxy + dx²−y² − (dxz + dyz)/2 − dz² is +0.01, with z along the axis of Vzz. These counts move charge from anions to cations, so they compare only between sites with like neighbours, and to about 0.03 electron. A positive imbalance makes Vzz more positive, but uneven p orbitals, which aren't counted, often outweigh it.", "At W, a coarser mesh of k-points may change the gradient by up to a quarter, or by 0.04 × 10²¹ V/m² where it is small."]}, "run_times": {"this_property": ["r²SCAN single point with electric field gradients (6 atoms, 3,888 k-points): 9 s on 16 vCPUs (AMD EPYC).", "r²SCAN single point with electric field gradients (6 atoms, 1,960 k-points): 15 s on 4 vCPUs (AMD EPYC).", "r²SCAN single point (6 atoms, 864 k-points): 10 s on 4 vCPUs (AMD EPYC).", "Together these used 4.1 vCPU-minutes."]}}